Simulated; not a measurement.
{"material": "amorphous SiO₂/largely crystalline HfO₂ with an oxide layer of Dy, at 10.9×10¹⁴ cations/cm²", "family": "thinner and thicker dipole layers between amorphous silica and largely crystalline hafnia", "design": {"dopant": "Dy", "codopant": null, "share": 50, "cations": 12}, "added_cations_1e14_per_cm2": {"Dy": 10.88}, "method": "Learned potentials made this structure. NEP89 quenched the two films, and PET-MAD relaxed them, and then, with every mass set to 25 u, melted the middle of the stack at 5000 K, held it at 3200 K for 4.5 ps, cooled it to 1400 K in 9 ps and then to 100 K, and relaxed it. r²SCAN in our DFT code at 500 eV (PAW, Γ point, dipole correction) then relaxed it for up to 12 steps, towards 0.12 eV/Å. Atoms tagged 0 stayed where the potentials put them, and those tagged 2 moved as one body. The undoped stacks' and crystalline oxides' values were calculated beforehand in our DFT code, with the same PAW files. A threshold shift is the vacuum step of a blank, which is the same stack with a layer of HfO₂, less this stack's. The learned potential is poor for open 4f shells, so it melted Y in place of Dy, and only the DFT relaxation tells the two apart. There Dy is trivalent, with its 4f electrons held in the core, so their levels are left out of the gap. The blank's layer has as many cations as this one. What HSE06 adds to the blank is taken from a blank with eight. No cell was tested for whether bonds still join the silica to the hafnia.", "check_against_measurements": "At this dose the method failed its check. With La, Al and Y, mean shifts from the blank were 0.37 V off, where predicting no shift gives 0.29, though the three came out in the measured order. From the stack with no layer, which wasn't the check's zero, they were 0.20 V off. The measured values were interpolated or scaled from other doses, and the other elements and quantities are unchecked at this one. Measured with Dy alone, in other stacks: about −0.25 V from a 1 nm cap, of which an unknown share reached the interface (Van Elshocht et al., Journal of Vacuum Science and Technology B 27, 209, 2009).", "limits": "There is no silicon channel, gate metal or fixed charge, and the layer was put at the interface by hand. The potentials have no explicit long-range electrostatics. PET-MAD's energies favour large dipoles more than r²SCAN's do, so it probably exaggerates differences between layers. The slab's free faces can set its gap. The melt's height is fixed by an assumed volume for each oxide, which the added thickness mostly repeats.", "note": "This is one small glass. Its step scatters from glass to glass by 0.6 to 1.2 V, depending on the layer, so only the mean of many is a prediction. A state's shares are as our DFT code divides it among the atoms, and another division would give other shares.", "caution": "Some of these results are doubtful; see the notes after them.", "zero_of_the_shifts": "The blank only adds HfO₂ to HfO₂, which should shift nothing, yet its vacuum step lies 0.41 ± 0.05 V from that of the stack with no layer, for an unknown cause. So the zero of these shifts is unsure by about that much, and those from the blank were mostly more negative than the measured ones.", "threshold_shift_of_all_cells_V": {"mean": -0.648, "standard_error": 0.07, "cells": 127, "mean_from_the_stack_with_no_layer": -0.243}, "r2SCAN": {"vacuum_step_hafnia_less_silica_eV": -1.651, "slab_gap_eV": 3.387, "highest_filled_state_shares": {"Si": 0.03, "O": 0.94, "Hf": 0.0, "Dy": 0.03}, "lowest_empty_state_shares": {"Si": 0.0, "O": 0.45, "Hf": 0.55, "Dy": 0.0}, "threshold_shift_V": -0.599, "largest_force_left_eV_per_angstrom": 0.201, "dopants": {"Dy": {"effective_coordination_number": 5.45, "oxygen_bond_angstrom": 2.266, "share_of_its_oxygens_on_Si": 0.24, "share_of_its_oxygens_on_Hf": 0.59}}, "Si_O_Si_bridges": 45, "oxygens_on_one_Si": 6, "O_O_bonds": 0}, "structure_from_the_learned_potentials": {"cell_angstrom": [10.5, 10.5, 31.0], "elements": "Si O O O O Si Si O O O Si O Si O O Si Si O Si Si O O O O O O O Si O O Si O O O O O O O Si O Si Si O O Si O Si O O O O Si O O O O Si O O O Si O O Si O O Si O O Si Si Si O Hf Hf O O O O O O O O Hf O Hf O O O O O Hf O Hf O Hf O O O O O Hf Hf O O Hf Hf O O O O O Hf Hf O O O O Hf Hf O O O O Hf Hf O O O O Hf Hf O O Hf Hf O Hf Hf O O O Hf O O O Dy O Dy O O O Dy Dy O O O O O O Dy O Dy Dy Dy O Dy O O Dy O Dy Dy O", "tags": "000001011011011100101010101100101100001101100101011011011110000110100100221222121111112221212121122121112212111222111122122112111222222112212211111111111111111111111111111111", "positions_angstrom": [[2.89, 8.423, 6.029], [7.888, 6.806, 6.377], [8.286, 2.009, 7.356], [9.665, 8.575, 5.881], [4.387, 8.602, 5.454], [9.127, 2.157, 12.727], [6.776, 9.222, 8.911], [4.187, 3.464, 9.986], [0.721, 4.237, 13.396], [8.072, 8.752, 8.047], [0.944, 9.658, 12.412], [10.271, 4.785, 10.747], [1.938, 3.24, 7.096], [7.283, 0.092, 9.68], [8.936, 6.269, 13.03], [9.078, 5.742, 10.171], [1.843, 8.073, 8.57], [3.144, 2.26, 6.617], [9.106, 7.695, 12.227], [1.388, 6.0, 6.571], [6.14, 2.153, 10.796], [4.971, 0.527, 5.864], [2.316, 8.778, 12.456], [1.742, 9.541, 5.672], [7.741, 5.224, 10.968], [8.966, 5.626, 8.566], [9.359, 7.279, 10.653], [7.816, 5.107, 12.61], [0.643, 9.047, 8.029], [0.4, 2.81, 6.792], [0.461, 1.213, 10.377], [2.182, 4.626, 6.333], [5.306, 8.196, 13.147], [8.438, 3.629, 13.02], [7.006, 9.18, 5.619], [5.868, 2.868, 6.308], [1.496, 6.551, 8.102], [10.315, 5.756, 6.273], [2.471, 7.405, 11.569], [6.194, 8.327, 10.201], [8.16, 8.385, 6.452], [6.874, 0.765, 11.112], [8.07, 1.091, 12.125], [10.125, 0.452, 6.401], [8.85, 5.644, 6.942], [2.063, 1.694, 10.45], [0.329, 9.528, 6.491], [2.203, 8.04, 10.096], [4.987, 1.571, 8.368], [10.258, 2.162, 11.523], [3.772, 6.541, 11.742], [9.874, 1.693, 7.373], [0.494, 10.198, 10.92], [4.283, 1.253, 14.16], [2.157, 7.042, 5.594], [7.722, 8.504, 12.305], [6.17, 8.686, 11.865], [2.187, 4.045, 11.384], [10.218, 8.681, 12.87], [5.635, 9.435, 7.784], [4.702, 1.822, 6.775], [6.578, 3.609, 8.67], [3.113, 8.473, 7.646], [0.879, 4.899, 11.939], [1.226, 0.417, 13.363], [1.97, 3.516, 8.681], [2.617, 3.199, 10.086], [10.328, 1.296, 8.858], [8.047, 4.34, 6.478], [5.492, 2.7, 9.444], [7.188, 3.207, 7.2], [5.518, 9.542, 6.17], [3.466, 2.09, 23.719], [10.465, 0.619, 25.112], [3.81, 2.503, 20.181], [6.962, 2.089, 23.723], [5.211, 4.577, 25.488], [5.217, 7.018, 25.539], [3.465, 7.402, 20.445], [5.218, 9.826, 25.485], [9.491, 1.768, 14.245], [4.639, 9.664, 19.464], [9.176, 5.902, 21.366], [7.016, 2.633, 21.002], [8.84, 3.139, 21.92], [10.448, 7.497, 21.229], [10.463, 4.617, 23.531], [10.46, 7.34, 23.726], [10.471, 9.868, 23.527], [10.289, 0.69, 20.227], [1.718, 9.823, 25.482], [3.613, 9.253, 21.152], [3.463, 4.618, 23.533], [3.38, 5.752, 21.566], [10.464, 2.092, 23.725], [7.01, 6.176, 21.478], [2.73, 0.668, 20.798], [3.464, 7.338, 23.729], [8.712, 4.577, 25.487], [2.69, 8.229, 18.015], [6.968, 7.336, 23.72], [10.463, 4.278, 21.407], [4.66, 7.616, 18.379], [3.272, 4.35, 20.277], [1.718, 1.765, 25.535], [3.466, 0.619, 25.11], [1.802, 7.893, 16.267], [8.71, 7.021, 25.546], [3.617, 4.09, 14.427], [8.201, 2.485, 19.151], [1.272, 5.965, 21.595], [3.47, 9.863, 23.528], [6.964, 5.87, 25.116], [8.712, 3.207, 24.014], [5.214, 6.016, 22.15], [8.634, 8.45, 21.781], [0.861, 6.136, 16.724], [3.287, 2.189, 18.282], [6.963, 0.621, 25.114], [8.713, 8.457, 24.011], [6.502, 7.365, 19.945], [1.711, 4.573, 25.487], [8.718, 9.83, 25.479], [6.996, 4.625, 20.349], [10.076, 2.204, 18.429], [1.713, 8.454, 24.011], [1.213, 6.469, 12.019], [5.177, 2.886, 21.87], [10.302, 3.486, 16.857], [5.212, 1.77, 25.541], [5.213, 3.209, 24.014], [5.217, 8.455, 24.012], [1.708, 7.015, 25.541], [6.964, 9.866, 23.53], [10.459, 5.869, 25.117], [7.024, 9.272, 20.73], [1.401, 2.772, 21.867], [1.715, 3.207, 24.011], [3.461, 5.868, 25.118], [10.25, 7.611, 19.306], [8.712, 1.77, 25.541], [6.965, 4.614, 23.532], [0.909, 0.724, 21.728], [5.35, 8.814, 21.949], [2.742, 6.743, 14.931], [5.637, 2.535, 19.343], [9.903, 5.558, 18.079], [1.958, 2.321, 15.381], [4.306, 2.469, 15.989], [8.893, 1.128, 17.021], [0.863, 0.666, 17.834], [4.973, 0.518, 16.755], [4.588, 9.682, 14.928], [8.401, 3.24, 15.726], [6.484, 5.251, 13.433], [6.44, 2.879, 16.582], [4.757, 5.732, 17.957], [1.504, 8.945, 21.794], [0.043, 8.933, 16.313], [8.116, 5.073, 17.072], [9.82, 9.542, 18.245], [7.745, 9.603, 18.868], [3.098, 0.031, 17.893], [1.622, 4.61, 15.342], [2.625, 2.25, 13.306], [6.861, 0.688, 20.836], [0.511, 0.613, 15.528], [5.836, 10.29, 11.86], [0.087, 3.955, 19.474], [6.791, 0.988, 18.078], [2.556, 9.799, 15.763], [4.493, 6.066, 13.695], [6.395, 4.451, 18.23], [5.091, 8.302, 16.627]]}, "structure_after_r2SCAN": {"cell_angstrom": [10.5, 10.5, 31.0], "elements": "Si O O O O Si Si O O O Si O Si O O Si Si O Si Si O O O O O O O Si O O Si O O O O O O O Si O Si Si O O Si O Si O O O O Si O O O O Si O O O Si O O Si O O Si O O Si Si Si O Hf Hf O O O O O O O O Hf O Hf O O O O O Hf O Hf O Hf O O O O O Hf Hf O O Hf Hf O O O O O Hf Hf O O O O Hf Hf O O O O Hf Hf O O O O Hf Hf O O Hf Hf O Hf Hf O O O Hf O O O Dy O Dy O O O Dy Dy O O O O O O Dy O Dy Dy Dy O Dy O O Dy O Dy Dy O", "tags": "000001011011011100101010101100101100001101100101011011011110000110100100221222121111112221212121122121112212111222111122122112111222222112212211111111111111111111111111111111", "positions_angstrom": [[2.89, 8.423, 6.029], [7.888, 6.806, 6.377], [8.286, 2.009, 7.356], [9.665, 8.575, 5.881], [4.387, 8.602, 5.454], [9.148, 2.19, 12.536], [6.776, 9.222, 8.911], [4.203, 3.514, 9.959], [0.645, 4.24, 13.283], [8.072, 8.752, 8.047], [1.048, 9.635, 12.26], [10.174, 4.794, 10.729], [1.938, 3.24, 7.096], [7.238, 0.112, 9.633], [8.945, 6.319, 12.96], [9.04, 5.808, 10.146], [1.843, 8.073, 8.57], [3.144, 2.26, 6.617], [9.173, 7.742, 12.155], [1.388, 6.0, 6.571], [6.096, 2.15, 10.797], [4.971, 0.527, 5.864], [2.427, 8.767, 12.408], [1.742, 9.541, 5.672], [7.63, 5.427, 10.921], [8.966, 5.626, 8.566], [9.404, 7.334, 10.582], [7.803, 5.182, 12.531], [0.643, 9.047, 8.029], [0.4, 2.81, 6.792], [0.549, 1.18, 10.309], [2.182, 4.626, 6.333], [5.396, 8.094, 13.009], [8.438, 3.665, 12.697], [7.006, 9.18, 5.619], [5.868, 2.868, 6.308], [1.496, 6.551, 8.102], [10.315, 5.756, 6.273], [2.563, 7.333, 11.569], [6.236, 8.294, 10.165], [8.16, 8.385, 6.452], [6.852, 0.766, 11.066], [8.124, 1.09, 11.96], [10.125, 0.452, 6.401], [8.85, 5.644, 6.942], [2.145, 1.689, 10.416], [0.329, 9.528, 6.491], [2.331, 7.973, 10.072], [4.987, 1.571, 8.368], [10.343, 2.149, 11.418], [3.796, 6.427, 11.905], [9.874, 1.693, 7.373], [0.614, 10.134, 10.756], [4.175, 1.291, 13.791], [2.157, 7.042, 5.594], [7.817, 8.589, 12.232], [6.257, 8.662, 11.797], [2.14, 4.08, 11.304], [10.322, 8.692, 12.778], [5.635, 9.435, 7.784], [4.702, 1.822, 6.775], [6.578, 3.609, 8.67], [3.113, 8.473, 7.646], [0.84, 4.94, 11.857], [1.24, 0.454, 13.126], [1.97, 3.516, 8.681], [2.645, 3.217, 10.058], [10.328, 1.296, 8.858], [8.047, 4.34, 6.478], [5.486, 2.708, 9.436], [7.188, 3.207, 7.2], [5.518, 9.542, 6.17], [3.324, 1.871, 23.138], [10.324, 0.4, 24.531], [3.7, 2.333, 19.683], [6.82, 1.87, 23.142], [5.069, 4.358, 24.907], [5.075, 6.799, 24.958], [3.353, 7.177, 19.862], [5.076, 9.607, 24.904], [9.43, 1.868, 14.068], [4.668, 9.394, 18.93], [9.084, 5.655, 20.545], [6.917, 2.425, 20.478], [8.743, 2.94, 21.358], [10.286, 7.309, 20.696], [10.321, 4.398, 22.95], [10.318, 7.122, 23.145], [10.329, 9.65, 22.946], [10.11, 0.437, 19.764], [1.576, 9.605, 24.902], [3.496, 9.009, 20.549], [3.321, 4.399, 22.952], [3.253, 5.574, 21.023], [10.322, 1.873, 23.144], [6.864, 6.056, 20.918], [2.621, 0.422, 20.146], [3.322, 7.12, 23.148], [8.57, 4.358, 24.906], [2.617, 8.146, 17.565], [6.826, 7.118, 23.139], [10.372, 4.075, 20.842], [4.529, 7.386, 17.715], [3.239, 4.201, 19.715], [1.576, 1.546, 24.954], [3.325, 0.4, 24.529], [1.615, 7.821, 15.86], [8.568, 6.802, 24.965], [3.589, 4.09, 14.32], [8.099, 2.433, 18.661], [1.142, 5.78, 21.07], [3.328, 9.644, 22.947], [6.822, 5.652, 24.534], [8.57, 2.988, 23.433], [5.085, 5.864, 21.628], [8.362, 8.108, 21.172], [0.696, 6.112, 16.508], [3.224, 2.078, 17.784], [6.821, 0.402, 24.533], [8.572, 8.238, 23.43], [6.292, 7.052, 19.258], [1.57, 4.354, 24.906], [8.576, 9.611, 24.898], [6.801, 4.422, 19.93], [9.931, 2.122, 17.889], [1.571, 8.236, 23.43], [1.192, 6.5, 11.884], [5.045, 2.628, 21.328], [10.027, 3.486, 16.407], [5.07, 1.551, 24.96], [5.071, 2.99, 23.432], [5.075, 8.236, 23.431], [1.566, 6.797, 24.96], [6.823, 9.648, 22.949], [10.317, 5.65, 24.536], [6.765, 9.058, 19.989], [1.325, 2.546, 21.291], [1.573, 2.988, 23.43], [3.319, 5.65, 24.538], [10.165, 7.541, 18.813], [8.57, 1.551, 24.96], [6.823, 4.396, 22.951], [0.811, 0.482, 21.168], [5.216, 8.578, 21.372], [2.446, 6.587, 14.583], [5.533, 2.357, 18.833], [9.687, 5.478, 17.784], [1.882, 2.271, 15.156], [4.232, 2.408, 15.67], [8.841, 0.856, 16.683], [0.799, 0.604, 17.444], [4.913, 0.317, 16.297], [4.406, 9.7, 14.408], [8.142, 3.588, 15.187], [6.638, 5.151, 13.614], [6.396, 2.812, 16.161], [4.505, 5.498, 17.298], [1.389, 8.736, 21.232], [-0.095, 8.89, 15.863], [7.881, 5.148, 16.718], [9.677, 9.462, 17.786], [7.54, 9.334, 18.192], [2.995, -0.079, 17.442], [1.545, 4.545, 15.229], [2.5, 2.348, 13.091], [6.82, 0.476, 20.158], [0.392, 0.569, 15.197], [5.865, 10.262, 11.848], [0.112, 3.78, 18.941], [6.747, 0.868, 17.544], [2.43, 9.728, 15.389], [4.541, 6.142, 13.976], [6.217, 4.348, 17.832], [4.798, 7.868, 15.829]]}, "notes_on_the_results": {"known_limit": "Where our DFT code holds a lanthanide's 4f shell in the core, it uses pslibrary's PAW files with an added f projector. That projector was set by agreement with VASP, so a repeat in VASP isn't wholly independent. "}, "run_times": ["melt and quench of 2 cells with the learned potential PET-MAD, 64 runs (174 atoms): 2,479 to 5,408 s each on 4 vCPUs (AMD EPYC, Intel Xeon).", "r²SCAN relaxation in our DFT code, 127 runs (174 atoms): 151 to 1,354 s each on 16 vCPUs (AMD EPYC, Intel Xeon).", "HSE06 single point in our DFT code, 4 runs (174 atoms): 646 to 1,273 s each on 16 vCPUs (AMD EPYC, Intel Xeon)."]}